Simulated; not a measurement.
{"formula": "Bi2Te3", "space_group": "C2/m", "property": "point defect", "of": {"defect": "Sn on Bi's site", "site": ["Bi", "4i", 0.2319, 0, 0.6937]}, "method": {"name": "r²SCAN+rVV10 supercell at one k-point, searched from several starting structures in PBEsol, corrected for its size, and set against HSE06's band edges", "program": "VASP 6.6.1, with our DFT code for the band edges and the permittivity, and pydefect 0.10.1 for the correction", "known_error": "Twenty donors' levels were 0.15 eV from measured ones on average, but the seven deeper than 0.1 eV were 0.4 off and the worst 1.4; formation energies were 0.5 eV off for Schottky and Frenkel pairs, nearly all in halides, and a like calculation of neutral oxygen vacancies was 0.8 eV off."}, "notes": ["Charges from +1 to −1 were calculated, in a supercell of 50 atoms whose images lie 10.2 Å apart. There, at one mean-value k-point, away from Γ, VASP relaxed eight defect structures with PBEsol, and then, with r²SCAN+rVV10, the best at each charge that the defect held. A relaxation stops, often at its first step in the second functional, once it is predicted to gain under 4 meV more in the first or 8 meV in the second, and that gain is counted. One that runs out of steps may have up to 50 meV left. The size correction (after Kumagai and Oba) uses a static permittivity of 20 to 104 by axis, from our DFT code's perturbation theory with r²SCAN. That functional gives this crystal a direct gap of only 0.52 eV, so the permittivity is a rough one, from a coarse k-mesh that avoids the points of high symmetry. Of two sites it is on the one that is lowest at a charge of −1, by 0.01 eV in PBEsol. Its other charges were started only there, and on another site its levels may differ.", "Only the nearest neighbours are listed, so longer bonds may be left out.", "The remaining notes are on the crystal's structure and ground state.", "Without spin–orbit coupling, the gap in r²SCAN+rVV10 of a compound of Pb, Bi or Po can be far wider than the real one, as it is in PbTe and Bi₂Te₃.", "With spin–orbit coupling a gap in r²SCAN+rVV10 is usually too narrow, so it needn't be nearer the real one than the gap without."], "values": {"host_band_gap_eV": 0.54, "stable_charges": [1, -1], "transition_levels": [{"charges": "+1/-1", "above_valence_band_eV": 0.3, "below_conduction_band_eV": 0.24}], "formation_energy_with_fermi_level_at_valence_band_top_eV": {"+1": 0.84, "-1": 1.44}, "formation_energy_with_fermi_level_in_mid_gap_eV": 1.11, "growth_for_these_energies": {"favours_the_defect": "most", "chemical_potentials_from_elements_at_0_K_eV": {"Sn": -1.53, "Bi": -0.49}, "in_equilibrium_with": ["the phases into which the crystal would decompose, in its place", "solid BiTe₂ (structure by analogy)", "solid Bi₆SnTe₁₀ (structure by analogy)"]}}, "structure": {"cell": {"a": 15.743, "b": 4.322, "c": 10.221, "beta": 94.42}, "sites": [["Bi", "4i", 0.0225, 0, 0.2891], ["Bi", "4i", 0.2319, 0, 0.6937], ["Te", "4i", 0.1737, 0, 0.1364], ["Te", "4i", 0.3641, 0, 0.5049], ["Te", "4i", 0.4288, 0, 0.1387]], "relaxed_in": "r²SCAN+rVV10", "starting_structure": "a calculated one from the Materials Cloud three-dimensional crystals database, as copied in the data set Massive Atomic Diversity"}, "ground_state": {"method": "r²SCAN+rVV10", "program": "our DFT code", "energy_above_hull_meV_per_atom": 66, "magnetic_order": "none"}, "notes_on_the_results": {"notes": ["Aligned by the mean electrostatic potential, HSE06's valence-band top lies 0.17 eV below r²SCAN+rVV10's, and its conduction-band bottom 0.04 eV above r²SCAN+rVV10's, whose gap is 0.33 eV with the supercell's settings. Spin–orbit coupling is left out, and may narrow that gap by up to about 1 eV. Unless it is said below, a deep level stays put while those edges move, so its depth changes by that edge's shift.", "The level (+1/−1) takes more than one electron at once (negative U), and there the charge 0 lies 0.24 eV higher by a hydrogen-like estimate.", "At a charge of −1, it has 5 Te at 2.93 to 3.28 Å, where Bi had 5 Te at 2.95 to 3.26 Å. At a charge of +1, it has 5 Te at 2.96 to 3.25 Å, where Bi had 5 Te at 2.95 to 3.26 Å.", "These energies put the crystal 5 meV per atom above its competing phases of other formulas, which is within the functional's error, so it is taken as level with them, which narrows the chemical potentials' range or fixes them.", "The remaining notes are on the crystal's structure and ground state.", "The crystal lies 66 meV per atom above another structure of this formula, a measured one (COD 9012064) in space group R-3m."]}, "run_times": {"this_property": ["Our DFT code, r²SCAN single point, 2 runs (10 atoms): 9 s (36 k-points) and 16 s (120 k-points) on 4 vCPUs (AMD EPYC).", "Our DFT code, r²SCAN single point with band energies, 3 runs (10 atoms, 81 k-points): from 9 s (bands at 47 k-points) to 14 s (bands at 132 k-points) on 16 vCPUs, summing to 35 s.", "Our DFT code, r²SCAN single point with band energies, 2 runs (10 atoms): 14 s (60 k-points, bands at 4 k-points) and 16 s (81 k-points, bands at 20 k-points) on 4 vCPUs (AMD EPYC).", "Our DFT code, HSE06 single point with band energies (10 atoms, 60 k-points, bands at 8 k-points): 5.0 min on 16 vCPUs (Intel Xeon).", "Our DFT code, r²SCAN DFPT permittivity and Born charges with their ground state (10 atoms, 30 k-points): 2.4 min on 16 vCPUs (AMD EPYC).", "Our DFT code, r²SCAN DFPT Γ-point phonons with their ground state (10 atoms, 30 k-points): 7.5 min on 16 vCPUs (AMD EPYC).", "pydefect, finite-size charge corrections, 7 runs: 2 to 4 s each on 4 vCPUs (AMD EPYC), summing to 22 s.", "Its runs, timed or not, include those on the perfect crystal, and any on an element, but not those behind its hull of competing phases."]}}